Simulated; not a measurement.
{"formula": "Y3O4Br", "space_group": "Cmcm", "property": "infrared spectrum", "method": {"name": "r²SCAN, from the harmonic vibrations at Γ and the Born charges", "program": "dft", "known_error": "In our tests of r²SCAN on 200 measured infrared and Raman lines of 41 crystals, half of the frequencies were within 1.6% and nine in ten within 7%, soft ones worst, but no intensity was compared with a measurement."}, "notes": ["By symmetry, the optical modes are 7Ag + 5B1g + 2B2g + 7B3g, seen in Raman spectra alone; 8B1u + 8B2u + 5B3u, seen in infrared spectra alone; and 3Au, seen in neither.", "Only a few kinds of bond are examined in naming a mode's motion, so it may also stretch others.", "The lines are at their harmonic, transverse frequencies. Stability away from Γ wasn't calculated. Intensities are areas, averaged over directions and for a mole of the formula as it's written. A relative one has the largest as 100, and is null where symmetry forbids the line. Brackets give the direction of the field that is absorbed. Only the main shares of the kinetic energy are given.", "The remaining notes are on the crystal's structure and ground state.", "The gap in r²SCAN is typically 20 to 30% too narrow, by our tests."], "caution": "Some of these results are doubtful; see the notes after them.", "values": {"infrared_active_lines": 21, "strongest_line_cm-1": 384, "its_intensity_km_per_mol": 1808, "total_intensity_km_per_mol": 6049, "highest_polar_longitudinal_frequency_cm-1": 628, "lines": [{"frequency_cm-1": 48, "symmetry": "B1u (∥ c)", "relative_intensity": 1, "raman_active": false, "kinetic_energy": "Br 66%, Y 28%"}, {"frequency_cm-1": 63, "symmetry": "Au", "relative_intensity": null, "raman_active": false, "kinetic_energy": "Br 96%"}, {"frequency_cm-1": 65, "symmetry": "B3u (∥ a)", "relative_intensity": 4, "raman_active": false, "kinetic_energy": "Br 77%, Y 19%"}, {"frequency_cm-1": 72, "symmetry": "B2u (∥ b)", "relative_intensity": 0, "raman_active": false, "kinetic_energy": "Br 97%"}, {"frequency_cm-1": 82, "symmetry": "Ag", "relative_intensity": null, "raman_active": true, "kinetic_energy": "Y 84%, O 16%"}, {"frequency_cm-1": 96, "symmetry": "B1u (∥ c)", "relative_intensity": 1, "raman_active": false, "kinetic_energy": "Br 71%, Y 23%"}, {"frequency_cm-1": 103, "symmetry": "B1g", "relative_intensity": null, "raman_active": true, "kinetic_energy": "Y 87%"}, {"frequency_cm-1": 111, "symmetry": "Au", "relative_intensity": null, "raman_active": false, "kinetic_energy": "Y 91%"}, {"frequency_cm-1": 117, "symmetry": "B2u (∥ b)", "relative_intensity": 4, "raman_active": false, "kinetic_energy": "Br 81%, Y 17%"}, {"frequency_cm-1": 126, "symmetry": "B1u (∥ c)", "relative_intensity": 0, "raman_active": false, "kinetic_energy": "Y 55%, Br 40%"}, {"frequency_cm-1": 144, "symmetry": "B3g", "relative_intensity": null, "raman_active": true, "kinetic_energy": "Y 88%"}, {"frequency_cm-1": 158, "symmetry": "B2g", "relative_intensity": null, "raman_active": true, "kinetic_energy": "Y 98%"}, {"frequency_cm-1": 162, "symmetry": "B3u (∥ a)", "relative_intensity": 0, "raman_active": false, "kinetic_energy": "Y 88%"}, {"frequency_cm-1": 169, "symmetry": "B3g", "relative_intensity": null, "raman_active": true, "kinetic_energy": "Y 98%"}, {"frequency_cm-1": 170, "symmetry": "B1g", "relative_intensity": null, "raman_active": true, "kinetic_energy": "Y 71%, O 29%"}, {"frequency_cm-1": 193, "symmetry": "B3u (∥ a)", "relative_intensity": 3, "raman_active": false, "kinetic_energy": "O 89%"}, {"frequency_cm-1": 201, "symmetry": "B1g", "relative_intensity": null, "raman_active": true, "kinetic_energy": "O 71%, Y 29%"}, {"frequency_cm-1": 202, "symmetry": "B1u (∥ c)", "relative_intensity": 0, "raman_active": false, "kinetic_energy": "Y 99%"}, {"frequency_cm-1": 206, "symmetry": "B3g", "relative_intensity": null, "raman_active": true, "kinetic_energy": "Y 88%"}, {"frequency_cm-1": 209, "symmetry": "B2u (∥ b)", "relative_intensity": 0, "raman_active": false, "kinetic_energy": "Y 82%, O 18%"}, {"frequency_cm-1": 260, "symmetry": "Ag", "relative_intensity": null, "raman_active": true, "kinetic_energy": "Y 98%"}, {"frequency_cm-1": 261, "symmetry": "B2u (∥ b)", "relative_intensity": 0, "raman_active": false, "kinetic_energy": "Y 97%"}, {"frequency_cm-1": 295, "symmetry": "Ag", "relative_intensity": null, "raman_active": true, "kinetic_energy": "Y 94%"}, {"frequency_cm-1": 328, "symmetry": "B3g", "relative_intensity": null, "raman_active": true, "kinetic_energy": "O 93%"}, {"frequency_cm-1": 334, "symmetry": "Ag", "relative_intensity": null, "raman_active": true, "kinetic_energy": "O 94%"}, {"frequency_cm-1": 358, "symmetry": "B1u (∥ c)", "relative_intensity": 79, "raman_active": false, "kinetic_energy": "O 87%", "motion": "stretches Y–O"}, {"frequency_cm-1": 361, "symmetry": "B2u (∥ b)", "relative_intensity": 5, "raman_active": false, "kinetic_energy": "O 91%"}, {"frequency_cm-1": 363, "symmetry": "B1u (∥ c)", "relative_intensity": 0, "raman_active": false, "kinetic_energy": "O 85%", "motion": "stretches Y–O"}, {"frequency_cm-1": 368, "symmetry": "B3g", "relative_intensity": null, "raman_active": true, "kinetic_energy": "O 96%", "motion": "stretches Y–O"}, {"frequency_cm-1": 384, "symmetry": "B3u (∥ a)", "relative_intensity": 100, "raman_active": false, "kinetic_energy": "O 86%", "motion": "stretches Y–O"}, {"frequency_cm-1": 407, "symmetry": "B1u (∥ c)", "relative_intensity": 38, "raman_active": false, "kinetic_energy": "O 95%", "motion": "stretches Y–O"}, {"frequency_cm-1": 409, "symmetry": "Au", "relative_intensity": null, "raman_active": false, "kinetic_energy": "O 94%", "motion": "stretches Y–O"}, {"frequency_cm-1": 423, "symmetry": "B1g", "relative_intensity": null, "raman_active": true, "kinetic_energy": "O 91%", "motion": "stretches Y–O"}, {"frequency_cm-1": 430, "symmetry": "Ag", "relative_intensity": null, "raman_active": true, "kinetic_energy": "O 85%, Y 15%", "motion": "stretches Y–O"}, {"frequency_cm-1": 438, "symmetry": "B2u (∥ b)", "relative_intensity": 84, "raman_active": false, "kinetic_energy": "O 84%, Y 16%", "motion": "stretches Y–O"}, {"frequency_cm-1": 455, "symmetry": "B2g", "relative_intensity": null, "raman_active": true, "kinetic_energy": "O 98%", "motion": "stretches Y–O"}, {"frequency_cm-1": 475, "symmetry": "Ag", "relative_intensity": null, "raman_active": true, "kinetic_energy": "O 99%", "motion": "stretches Y–O"}, {"frequency_cm-1": 484, "symmetry": "B3g", "relative_intensity": null, "raman_active": true, "kinetic_energy": "O 98%", "motion": "stretches Y–O"}, {"frequency_cm-1": 500, "symmetry": "B1u (∥ c)", "relative_intensity": 0, "raman_active": false, "kinetic_energy": "O 100%", "motion": "stretches Y–O"}, {"frequency_cm-1": 532, "symmetry": "B3u (∥ a)", "relative_intensity": 5, "raman_active": false, "kinetic_energy": "O 96%", "motion": "stretches Y–O"}, {"frequency_cm-1": 535, "symmetry": "B2u (∥ b)", "relative_intensity": 0, "raman_active": false, "kinetic_energy": "O 88%", "motion": "stretches Y–O"}, {"frequency_cm-1": 539, "symmetry": "B1g", "relative_intensity": null, "raman_active": true, "kinetic_energy": "O 97%", "motion": "stretches Y–O"}, {"frequency_cm-1": 574, "symmetry": "B2u (∥ b)", "relative_intensity": 7, "raman_active": false, "kinetic_energy": "O 98%", "motion": "stretches Y–O"}, {"frequency_cm-1": 582, "symmetry": "B3g", "relative_intensity": null, "raman_active": true, "kinetic_energy": "O 86%", "motion": "stretches Y–O"}, {"frequency_cm-1": 593, "symmetry": "Ag", "relative_intensity": null, "raman_active": true, "kinetic_energy": "O 99%", "motion": "stretches Y–O"}]}, "structure": {"cell": {"a": 4.064, "b": 11.721, "c": 11.616}, "sites": [["Y", "4c", 0, 0.3819, 0.25], ["Y", "8f", 0, 0.3141, 0.603], ["O", "4c", 0, 0.5666, 0.25], ["O", "4c", 0, 0.809, 0.25], ["O", "8f", 0, 0.27, 0.0896], ["Br", "4a", 0, 0, 0]], "relaxed_in": "r²SCAN", "starting_structure": "a calculated one from the Materials Project"}, "ground_state": {"method": "r²SCAN", "program": "dft", "energy_above_hull_meV_per_atom": 0, "magnetic_order": "none"}, "notes_on_the_results": {"notes": ["The second strongest line, at 438 cm⁻¹, is 84% as strong as the strongest, so a small error could make them change places.", "The Born charges, as means over directions and each element's atoms, are 3.71 for Y, −2.46 for O and −1.30 for Br. A line's dipole needn't follow from the mean Born charges, since their principal values run from −3.34 to −1.27 for O and from −1.53 to −0.93 for Br."]}, "run_times": {"this_property": ["r²SCAN DFPT Γ-point phonons, permittivity and Born charges with their ground state (16 atoms, 40 k-points, further k-points of its own for the field's response): 46 s on 16 vCPUs (AMD EPYC)."]}}